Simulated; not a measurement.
{"formula": "Cu2ZrTeSe2", "space_group": "C2/m", "property": "spin–orbit splittings at the band edges", "method": {"name": "r²SCAN with spin–orbit coupling", "program": "dft", "known_error": "In our tests on 11 semiconductors with no atom heavier than tellurium, r²SCAN's split-off energies were typically 5% under the measured ones (in Carrier and Wei, arXiv:cond-mat/0403409), while its gaps are usually too narrow, and its spin splittings have had only one test against measurement (Sakano et al., arXiv:1205.3005)."}, "notes": ["The bands, and so the gap, were made self-consistent with spin–orbit coupling, with no atom moved.", "The crystal has an inversion, which with time reversal keeps every level twofold, so no band's spins are split.", "Coordinates of k are in the reciprocal axes of the conventional cell.", "The remaining notes are on the crystal's structure and ground state.", "r²SCAN puts Cu's and Ag's filled d levels too high, so such a compound's gap is typically 0.6 to 1.1 eV too narrow, and can close."], "values": {"r²SCAN_gap_without_the_coupling_eV": 0.24, "r²SCAN_gap_with_the_coupling_eV": 0.2, "valence_top_at": "Γ", "conduction_bottom_at": "zone-boundary point k = (0, 0, 0.5)", "valence_spin_splitting_meV": 0, "valence_spin_splitting_coefficient_α_eV_Å": 0, "conduction_spin_splitting_meV": 0, "conduction_spin_splitting_coefficient_α_eV_Å": 0}, "structure": {"cell": {"a": 19.928, "b": 3.979, "c": 7.238, "beta": 100.6}, "sites": [["Cu", "4i", 0.0475, 0, 0.1553], ["Cu", "4i", 0.2877, 0, 0.5779], ["Zr", "4i", 0.3598, 0, 0.9583], ["Te", "4i", 0.2505, 0, 0.2188], ["Se", "4i", 0.077, 0, 0.8388], ["Se", "4i", 0.4124, 0, 0.662]], "relaxed_in": "r²SCAN", "starting_structure": "a calculated one from the Open Quantum Materials Database"}, "ground_state": {"method": "r²SCAN", "program": "dft", "energy_above_hull_meV_per_atom": 24, "magnetic_order": "none"}, "notes_on_the_results": {"notes": ["Without the coupling, neither edge is a threefold level that lies clear of the other bands, so no split-off energy is given."]}, "run_times": {"this_property": ["r²SCAN+SOC single point with band energies (12 atoms, 60 k-points, with a search for the band edges over many further k-points): 30 s on 16 vCPUs (AMD EPYC)."]}}